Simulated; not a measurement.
{"formula": "Na3Sc2NpSe6", "space_group": "C2/m", "property": "refractive index and optical absorption", "method": {"name": "r²SCAN by independent particles, moved to HSE06's gap, without excitons, local fields, phonons or spin–orbit coupling", "program": "dft", "known_error": "We have no test on magnets, and in our tests on 54 other crystals with direct gaps over 1.2 eV, it missed the refractive index measured below the gap by 3% on average."}, "notes": ["In a magnet one shift for all transitions is crude, and those within an ion's own shell, which colour many such crystals, are missing. With Np, spin–orbit coupling could lower the edge by anything from almost nothing to about 1.2 eV, and no value from this spectrum is corrected for that. If p, d or f levels of Np form a band edge, spin–orbit coupling mixes them, which can brighten a weak or forbidden transition, though not one that parity forbids, and can shrink the spread between polarisations. r²SCAN misplaces the f levels of Np, so the transitions from or to them are unreliable.", "Spin–orbit coupling, which is left out, splits a partly filled f shell, and may change the gap and this spectrum markedly.", "The onsets share the error of HSE06's gap. We have no test on such magnets, and in our tests on four magnetic dioxides of actinides HSE06 missed the measured gap by 0.3 eV on average.", "The remaining notes are on the crystal's structure and ground state.", "A partly filled 5f shell has several states in r²SCAN, and a calculation can end in one that is up to 0.1 eV per atom above the lowest, with another gap and another ranking of the magnetic orders.", "The ground state's moments on neptunium are the spins alone, without the orbital moments that spin–orbit coupling brings. The real moments on neptunium, and their order, may be quite different, or they may vanish.", "r²SCAN puts the filled 5f levels of neptunium too high and the empty ones too low, so the real gap may be much wider than r²SCAN's.", "With spin–orbit coupling a gap in r²SCAN is usually too narrow, so it needn't be nearer the real one than the gap without.", "r²SCAN can choose the wrong magnetic order, or give one to a crystal that really has none."], "caution": "The crystal's structure or ground state is in some doubt; see the notes after the results.", "structure": {"cell": {"a": 6.994, "b": 12.141, "c": 7.291, "beta": 108.82}, "sites": [["Na", "2a", 0, 0, 0], ["Na", "4g", 0, 0.3367, 0], ["Sc", "4h", 0, 0.1678, 0.5], ["Np", "2d", 0, 0.5, 0.5], ["Se", "4i", 0.2234, 0, 0.7251], ["Se", "8j", 0.2507, 0.3239, 0.7244]], "relaxed_in": "r²SCAN", "starting_structure": "a calculated one from the Alexandria database"}, "values": {"refractive_index_at_long_wavelengths": 2.48, "electronic_permittivity": 6.15, "refractive_index_at_589_nm": 2.97, "refractive_index_at_589_nm_by_polarisation": {"perpendicular to the ab plane": 2.47, "along a": 3.02, "along b": 3.37}, "birefringence_at_long_wavelengths": 0.303, "birefringence_at_589_nm": 0.896, "abbe_number": null, "onset_of_direct_absorption_at_1_per_μm_eV": 1.9, "onset_above_band_gap_eV": 0.11, "onset_of_direct_absorption_at_10_per_μm_eV": 2.17, "direct_absorption_at_589_nm_per_μm": 6.5, "efficiency_of_an_ideal_solar_cell_0.5_μm_thick_by_direct_absorption_percent": 23.8}, "ground_state": {"method": "r²SCAN", "program": "dft", "energy_above_hull_meV_per_atom": 13, "magnetic_order": "antiferromagnetic", "kind_of_order_is_decided_in_this_method": false}, "notes_on_the_results": {"notes": ["Every transition is moved up by 0.86 eV, which makes the least direct gap 1.81 eV, as in HSE06. That is also its band gap, to within 0.02 eV.", "The transition across r²SCAN's least direct gap is weak: its Kane energy 2|p|²/m is 0.10 eV, as a mean over polarisations. The first transition at that point whose mean Kane energy is 1 eV or more lies 1.90 eV higher.", "Some polarisation reaches 1 per μm at 1.83 eV, and at 2.14 eV all of them do, a spread of 0.31 eV. The first polarisation lies at 40° from b and the last nearly perpendicular to the ab plane, 78° apart.", "Up to 9 eV, the mean ε₂, smoothed by 0.1 eV, has peaks of 2.9 at 2.4 eV, 9.4 at 4.0 eV, 7.2 at 5.8 eV and 5.9 at 8.5 eV.", "Light of 589 nm lies above the direct gap, so the index there is the real part of a complex one, which we haven't tested and which can change fast with the wavelength. The mean index doesn't rise from 656 nm to 486, where it is 2.85 and 2.52, so it has no Abbe number.", "Sunlight (AM1.5G) offers 19.9 mA/cm² above the band gap of 1.79 eV, of which a film 500 nm thick on a mirror, with no reflection at its front, absorbs 17.3. With only the radiative loss of a perfect absorber with that gap, a film's efficiency would be 23.8%.", "The remaining notes are on the crystal's structure and ground state.", "The magnetic order is undecided, since the states that were compared may fill their orbitals differently.", "The ground state's band edges weren't searched for again with spin–orbit coupling, so its gap with that may be too wide."]}, "run_times": {"this_property": ["HSE06 single point with band energies, 2 runs (24 atoms, 18 k-points, bands at 6 k-points, spin-polarised): 43 min to 2.1 h each on 32 vCPUs (Intel Xeon).", "PBEsol+U single point, 2 runs (24 atoms, 6 k-points, spin-polarised): 44 s to 6.2 min each on 4 vCPUs (Intel Xeon).", "PBEsol+U search for the lowest filling of the orbitals (24 atoms, 6 k-points, spin-polarised, light settings): 17 min on 4 vCPUs (Intel Xeon).", "r²SCAN single point with independent-particle optics, with its SCF unconverged, 2 runs (24 atoms, 72 k-points, 151 empty bands, spin-polarised): 6.8 to 7.2 min each on 16 vCPUs.", "r²SCAN single point with independent-particle optics (24 atoms, 72 k-points, 151 empty bands, k·p interpolation between the k-points, spin-polarised): 65 min on 32 vCPUs (AMD EPYC).", "r²SCAN single point with independent-particle optics (24 atoms, 72 k-points, 1 k-point for the optics, 80 empty bands, spin-polarised): 45 min on 16 vCPUs (Intel Xeon).", "Together these used 143 vCPU-hours."]}}